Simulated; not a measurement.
{"formula": "La5Ni2Bi", "space_group": "I4/mcm", "property": "magnetic ground state among collinear orders", "method": {"name": "r²SCAN", "program": "dft", "known_error": "On metals of V to Ni other than oxides and halides in our tests, it told rightly whether a magnet has a net moment or is an antiferromagnet in 82 of 96, made strong magnets' net moments 14% too large on average, and gave moments to 13 of 22 that have no magnetic order. Its competing phases and elements may have used any of our builds. Put on one zero, their energies agreed within 0.13 meV per atom in nine of ten, but about one magnetic run in fifty ended in another state."}, "notes": ["The moments are spins alone, and a site's is that within a sphere whose radius is about 0.4 of its atom's shortest bond.", "A label such as La1 counts that element's sites, in the structure's order.", "The values with spin–orbit coupling rest on a further run, with no atom moved and the spins started along c. All the others leave it out.", "The polarisation is averaged over about 0.1 eV.", "Moments that are too large can reverse the polarisation's sign, as they do in iron.", "In our tests r²SCAN made most magnetic metals' net moments too large, a few by over half. A weak moment can be several times too large, and even a large one may not be real."], "caution": "Some of these results are doubtful; see the notes after them.", "structure": {"cell": {"a": 8.149, "c": 13.975}, "sites": [["La", "4c", 0, 0, 0], ["La", "16l", 0.1527, 0.6527, 0.1337], ["Ni", "8h", 0.3599, 0.8599, 0], ["Bi", "4a", 0, 0, 0.25]], "relaxed_in": "r²SCAN", "starting_structure": "a calculated one from the Alexandria database"}, "values": {"magnetic_order": "ferromagnetic", "kind_of_order_is_decided_in_this_method": true, "net_moment_μB_per_formula_unit": 0.69, "magnetisation_T": 0.034, "site_moments_μB": {"La1": -0.07, "La2": 0.04, "Ni": 0.14}, "spin_polarisation_at_fermi_level_percent": 1, "with_spin_orbit": {"net_spin_moment_μB_per_formula_unit": 0.67}, "without_it_on_the_same_k_points": {"net_spin_moment_μB_per_formula_unit": 0.66}, "list_of_orders": [{"order": "parallel spins", "energy_meV_per_magnetic_atom": 0}, {"order": "no moments", "energy_meV_per_magnetic_atom": 12.2}]}, "ground_state": {"method": "r²SCAN", "program": "dft", "energy_above_hull_meV_per_atom": 57}, "notes_on_the_results": {"notes": ["By their coarse meshes of k-points, the list's energies can be several meV off.", "DFT often gives a metal weak moments that the real one lacks, so this one's may not be real.", "This is the lowest state found from eight collinear starts. The list's distances and energies, per magnetic atom, are from rougher runs with fewer k-points, on the structure relaxed from parallel spins. With the full k-points, and relaxed only where that promised a gain, the best other state lies 12.9 meV per magnetic atom higher. The atoms that count as magnetic here are 1/5 of the La and all of the Ni."]}}